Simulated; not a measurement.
{"formula": "Sr6Co3FeO12", "space_group": "C2", "property": "refractive index and optical absorption", "method": {"name": "r²SCAN+U by independent particles, moved to HSE06's gap, without excitons, local fields, phonons or spin–orbit coupling", "program": "dft", "known_error": "We have no test on magnets, and in our tests on 54 other crystals with direct gaps over 1.2 eV, it missed the refractive index measured below the gap by 3% on average."}, "notes": ["Those differ slightly, which adds to the error of any difference between the runs, and can by itself fail a check.", "The onsets share the error of HSE06's gap. In our tests on 44 magnetic insulators of 3d metals, HSE06 missed the measured gap, mostly an edge of absorption, by 0.7 eV on average, and was usually too wide.", "Coordinates of k are in the reciprocal axes of the conventional cell.", "The remaining notes are on the crystal's structure and ground state.", "In our tests on oxides, the gap in r²SCAN with a U missed measured ones by 0.5 eV on average, and was about as often too wide as too narrow.", "r²SCAN+U can choose the wrong magnetic order, or give one to a crystal that really has none.", "With a U, an order of the d orbitals can distort a crystal far more than it really does."], "caution": "Some of these results are doubtful; see the notes after them.", "structure": {"cell": {"a": 9.361, "b": 9.589, "c": 6.425, "beta": 95.77}, "sites": [["Sr", "2a", 0, 0, 0], ["Sr", "2b", 0, 0.2367, 0.5], ["Sr", "4c", 0.1841, 0.5537, 0.6312], ["Sr", "4c", 0.1844, 0.682, 0.1302], ["Co", "2a", 0, 0.3767, 0], ["Co", "4c", 0.2494, 0.866, 0.7507], ["Fe", "2b", 0, 0.8656, 0.5], ["O", "4c", 0.0442, 0.7689, 0.7689], ["O", "4c", 0.0447, 0.4646, 0.2655], ["O", "4c", 0.127, 0.0235, 0.649], ["O", "4c", 0.1271, 0.2104, 0.1557], ["O", "4c", 0.2279, 0.8056, 0.4712], ["O", "4c", 0.2303, 0.4284, 0.9722]], "relaxed_in": "r²SCAN+U (U = 2.3 eV on Co and 2.5 eV on Fe)", "starting_structure": "a guess, made by putting other elements into another crystal's structure, and relaxing or resizing it with learned potentials"}, "values": {"refractive_index_at_long_wavelengths": 2.07, "electronic_permittivity": 4.3, "refractive_index_at_589_nm": 2.17, "refractive_index_at_589_nm_by_polarisation": {"at 35° from a": 2.07, "along b": 2.08, "at 41° from c": 2.34}, "birefringence_at_long_wavelengths": 0.205, "birefringence_at_589_nm": 0.269, "abbe_number": null, "onset_of_direct_absorption_at_1_per_μm_eV": 2.86, "onset_above_band_gap_eV": 0.17, "onset_of_direct_absorption_at_10_per_μm_eV": 3.0, "direct_absorption_at_589_nm_per_μm": 0, "efficiency_of_an_ideal_solar_cell_0.5_μm_thick_by_direct_absorption_percent": 6.0}, "ground_state": {"method": "r²SCAN+U", "program": "dft", "energy_above_hull_meV_per_atom": 52, "magnetic_order": "ferromagnetic", "kind_of_order_is_decided_in_this_method": false}, "notes_on_the_results": {"notes": ["Every transition is moved up by 1.39 eV, which makes the least direct gap 2.74 eV, as in HSE06. The band gap in HSE06 is 2.69 eV, and without a phonon or the flip of a spin nothing is absorbed between the two.", "The transition across r²SCAN+U's least direct gap, at the zone-boundary point k = (0, 1, 0), is forbidden or nearly so: its Kane energy 2|p|²/m is under 0.01 eV. The first transition at that point whose mean Kane energy is 1 eV or more lies 2.82 eV higher.", "Some polarisation reaches 1 per μm at 2.84 eV, and at 2.92 eV all of them do, a spread of 0.08 eV. The first polarisation lies at 39° from a and the last at 31° from c, 89° apart.", "Up to 10 eV, the mean ε₂, smoothed by 0.1 eV, has peaks of 1.1 at 3.0 eV, 2.8 at 4.3 eV and 4.6 at 6.0 eV.", "The mean index rises by 0.0999 from 656 to 486 nm, for an Abbe number of 11.7, which doesn't count, since the crystal absorbs at or near those wavelengths.", "Sunlight (AM1.5G) offers 4.1 mA/cm² above the band gap of 2.69 eV, of which a film 500 nm thick on a mirror, with no reflection at its front, absorbs 2.8 by direct transitions. With only the radiative loss of a perfect absorber with that gap, a film's efficiency would be 6.0%. That is as uncertain as the absorption near the edge.", "The shift exceeds the gap that it corrects, so the strength of the absorption near the edge is uncertain. Where that absorption is strong, the index is uncertain too, even at long wavelengths. In a magnet one shift for all transitions is crude, and those within an ion's own shell, which colour many such crystals, are missing.", "HSE06's run for the gap ends with other moments than the ground state's: the net moment per formula unit goes from 13.00 to 9.00 μB.", "In HSE06's run a moment on Co fell from 1.80 to 0.01 μB. In many like cases that we examined, a state that kept its moment lay lower in HSE06, so this gap may be a higher state's, and far off.", "The remaining notes are on the crystal's structure and ground state.", "The crystal's relaxation began in space group R32 with 22 atoms in the primitive cell, and didn't keep that symmetry.", "The crystal lies 52 meV per atom above another structure of this formula, one built by analogy with a form of Ca₆Co₃FeO₁₂, in space group R32.", "The magnetic order is undecided, since the lowest states are too close to rank with confidence.", "The gap depends on the order: in r²SCAN+U and on the same k-points, another state, with opposed spins and no net moment, has a gap that is 0.10 eV wider."]}, "run_times": {"this_property": ["HSE06 single point with band energies (22 atoms, 30 k-points, bands at 4 k-points, spin-polarised): 2.9 min on 16 vCPUs (AMD EPYC).", "PBEsol+U single point, 3 runs (22 atoms, 12 k-points, spin-polarised): 20 to 24 s each on 4 vCPUs (AMD EPYC), summing to 66 s.", "PBEsol+U search for the lowest filling of the orbitals (22 atoms, 12 k-points, spin-polarised, light settings): 2.2 min on 4 vCPUs (AMD EPYC).", "PBEsol+U single point, 3 runs (22 atoms, 12 k-points, spin-polarised): 35 to 53 s each on 4 vCPUs (AMD EPYC), summing to 2.2 min.", "HSE06 single point with band energies (22 atoms, 30 k-points, bands at 4 k-points, spin-polarised): 15 min on 16 vCPUs (AMD EPYC).", "r²SCAN+U single point with independent-particle optics, 2 runs (22 atoms, 144 k-points, spin-polarised): 3.3 min (1 k-point for the optics, 79 empty bands) and 27 min (114 empty bands, k·p interpolation between the k-points) on 16 vCPUs (AMD EPYC).", "Together these used 13 vCPU-hours."]}}